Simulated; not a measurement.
{"formula": "Y6CoBi2", "space_group": "Imm2", "property": "relaxed structure and formation energy", "method": {"name": "r²SCAN+rVV10", "program": "our DFT code", "known_error": "On compounds with a large volume per atom in our tests, it missed measured formation enthalpies by 0.06 eV per atom and volumes by 1.7% on average. Its competing phases and elements may have used one too. Put on one zero, their energies agreed within 0.13 meV per atom in nine of ten, but about one magnetic run in fifty ended in another state."}, "notes": ["A learned potential took the relaxation's first steps, and DFT finished it. No distortion of lower symmetry was looked for, except any that an order of spins or orbitals brings, so the crystal may be unstable against one.", "The values with spin–orbit coupling rest on a further run, with no atom moved and the spins started along c. All the others leave it out. In our tests on six compounds, our DFT code and VASP differed by 0.01 eV per atom on average in the coupling's effect on the formation energy.", "The hull is built from a list of measured and predicted phases of these elements, in the same method. Most of those were relaxed by a learned potential and then loosely by DFT, which in a few left the potential's cell as it was.", "In our tests the cohesive energies of 22 transition metals missed by 0.4 eV per atom on average, and a compound carries its elements' errors in proportion.", "Without spin–orbit coupling, which lowers free atoms of Tl, Pb, Bi and Po, the cohesive energy is too high.", "The states at the Fermi level are averaged over about 0.1 eV.", "A label such as Y1 counts that element's sites, in the structure's order.", "r²SCAN puts the magnetic metals Cr, Fe and Co too low in energy beside many of their compounds, so one that has been made can seem unstable, most of all where that element is among its competing phases. In our tests, the formation energies of CoSb, Co₂P, Zr₂Co, HfCo₂, FeGe, FeSi and Cr₃Si lay about 0.1 to 0.2 eV per atom above measured ones, but those of Pt's alloys with Cr or Fe (CrPt₃, FePt, FePt₃ and Fe₃Pt) lay about as far below.", "r²SCAN+rVV10 can give a metal moments that are too large, or that the real one lacks, and can choose the wrong order."], "values": {"formation_energy_eV_per_atom": -0.559, "energy_above_hull_meV_per_atom": 13, "cohesive_energy_eV_per_atom": 4.58, "band_gap_eV": 0.0, "states_at_fermi_level_per_eV_per_atom": 0.47, "unenhanced_sommerfeld_coefficient_mJ_per_K2_per_mol_of_atoms": 1.1, "density_g_per_cm3": 6.71, "volume_Å3_per_atom": 27.8, "magnetic_order": "ferrimagnetic", "kind_of_order_is_decided_in_this_method": true, "net_moment_μB_per_formula_unit": 3.77, "formation_energy_with_spin_orbit_eV_per_atom": -0.543, "band_gap_with_spin_orbit_eV": 0.0, "states_at_fermi_level_with_spin_orbit_per_eV_per_atom": 0.46, "dimensions_of_bonding": 3, "is_polar": true, "nearest_neighbours_Å": {"Y–Co": 2.76, "Y–Bi": 3.25}, "neighbours": {"Y1 and Y5": "1 Co at 3.02 to 3.24 Å, 4 Bi at 3.25 to 3.30 Å and 6 Y at 3.55 to 3.75 Å", "Y2 and Y4": "4 Bi at 3.26 to 3.33 Å, 6 Y at 3.53 to 3.64 Å and 1 Co at 3.38 to 3.79 Å", "Y3": "2 Co at 2.76 and 2.90 Å (95° apart), 2 Bi at 3.26 Å and 8 Y at 3.39 to 3.74 Å", "Y6": "2 Co at 2.85 and 2.91 Å (93° apart), 2 Bi at 3.27 and 3.28 Å and 9 Y at 3.37 to 3.85 Å", "Co1": "9 Y (7 at 2.90 to 3.02 and 2 at 3.38 Å)", "Co2": "9 Y (6 at 2.76 to 2.85, 2 at 3.24 and 1 at 3.79 Å)", "Bi": "9 Y at 3.25 to 3.33 Å"}, "lowest_mixture_of_other_formulas": [{"formula": "Y5CoBi2", "space_group": "Pnma", "share_of_atoms": 0.889, "formation_energy_eV_per_atom": -0.644, "structure_is_by_analogy": true}, {"formula": "Y", "share_of_atoms": 0.111}], "energy_above_that_mixture_meV_per_atom": 13}, "structure": {"cell": {"a": 8.325, "b": 14.439, "c": 8.326}, "sites": [["Y", "2a", 0, 0, 0], ["Y", "2b", 0, 0.5, 0.4629], ["Y", "4c", 0.2362, 0, 0.6183], ["Y", "4d", 0, 0.2011, 0.5708], ["Y", "4d", 0, 0.2997, 0.093], ["Y", "8e", 0.2313, 0.3833, 0.7659], ["Co", "2a", 0, 0, 0.3622], ["Co", "2b", 0, 0.5, 0.9179], ["Bi", "8e", 0.2439, 0.1669, 0.8824]], "relaxed_in": "r²SCAN+rVV10", "before_relaxation": {"source": "a calculated one from the Materials Project", "space_group": "P-62m", "cell": {"a": 8.421, "c": 4.117}, "sites": [["Y", "3f", 0.3948, 0, 0], ["Y", "3g", 0.7679, 0, 0.5], ["Co", "1a", 0, 0, 0], ["Bi", "2d", "1/3", "2/3", 0.5]]}}, "notes_on_the_results": {"notes": ["The crystal's relaxation began in space group P-62m with 9 atoms in the primitive cell, and didn't keep that symmetry.", "The formation energy is relative to hcp Y (ferromagnetic in r²SCAN+rVV10, unlike the real metal; the moments lower it by about 40 meV per atom), ferromagnetic fcc Co (lower in r²SCAN+rVV10 than its usual form) and rhombohedral Bi.", "Another structure of this formula, one from the Materials Project in space group P-62m, lies 2 meV per atom above the crystal, which counts as a tie, and has nearly the same volume.", "Against the structure on which the magnetic orders were first compared, the lowest one's relaxation shifts atoms by up to 0.29 Å."]}, "run_times": {"relaxation_and_ground_state": ["Our DFT code, r²SCAN+rVV10 single point, 3 runs (9 atoms): from 9 s (250 k-points, light settings) to 24 s (54 k-points, spin-polarised) on 4 vCPUs, summing to 55 s.", "Our DFT code, r²SCAN+rVV10 single point, 9 runs (spin-polarised): from 18 s (9 atoms, 360 k-points, light settings) to 4.9 min (36 atoms, 120 k-points, light settings) on 16 vCPUs (AMD EPYC), summing to 12 min.", "Our DFT code, r²SCAN+rVV10 relaxation, 4 runs (spin-polarised): from 16 s (9 atoms, 225 k-points, 5 steps) to 3.8 min (36 atoms, 42 k-points, 7 steps) on 16 vCPUs (AMD EPYC), summing to 6.8 min.", "Our DFT code, r²SCAN+rVV10 single point with band energies (18 atoms, 180 k-points, bands at 95 k-points, spin-polarised): 1.7 min on 16 vCPUs (AMD EPYC).", "Our DFT code, r²SCAN+rVV10 single point with density of states (18 atoms, 48 k-points, 384-point k-mesh for the density of states, spin-polarised): 70 s on 16 vCPUs (AMD EPYC).", "Our DFT code, r²SCAN+rVV10+SOC single point with density of states (18 atoms, 48 k-points, 384-point k-mesh for the density of states): 15 min on 16 vCPUs (AMD EPYC).", "Together these used 9.9 vCPU-hours."]}}